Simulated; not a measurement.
{"material": "amorphous Sc₂O₃", "defect": "interstitial F", "method": "These results are calculated by density functional theory, in the hybrid HSE06 unless a key names another functional. The film is modelled by 6 periodic cells, with no surface, which were chosen from 11 for a low energy and a wide gap. First the learned potential PET-MAD-S 1.6 quenched them from the melt at about 300 K/ps, with springs to keep hot anions from pairing. r²SCAN then aged each by keeping whichever of over 100 local disturbances lowered it, and r²SCAN+rVV10 relaxed it to zero stress. Plain r²SCAN then relaxed its atoms once more. Each site is a random hollow of a cell. The film only relaxes about the defect, and isn't melted or annealed with it, so an impurity that was there during growth may be bonded otherwise. The search can move the defect by a bond or more, and to another place at each charge. Our plane-wave PAW DFT code relaxed each charge at fixed volume and spin, first in r²SCAN (500 eV) from distorted starts and from the neighbouring charges' structures, and then in HSE06 (450 eV) from the best of those, at Γ. Spin–orbit coupling and zero-point motion are left out. Charged cells have Kumagai and Oba's correction, and vertical levels that of Gake et al., both in our own code, with the film's dielectric constants from perturbation theory in r²SCAN, at Γ in one to three of its cells.", "known_error": "In our tests, mostly on vacancies, H and main-group guests in oxides and nitrides, a site's thermodynamic level in HSE06 moved by 0.05 eV in VASP at the same structures (root mean square), by 0.2 in a cell four times as large, and by 0.2 with 60% more starts, which moved a mean of six sites by 0.1. Most hardly moved, and a few by 1 eV or more. Those starts moved HSE06's vertical levels by 0.4 eV, and formation energies in both HSE06 and r²SCAN by 0.2, apart from two sites in Si₃N₄. Where we compared them, HSE06's gaps of such cells lay from about 1.5 eV under measured ones (SiO₂ and AlN) to about 1 over (Nb₂O₅), so whether a level near an edge is in a real film's gap isn't settled.", "check_against_measurements": "In HSE06, eleven vertical levels in amorphous oxides were 0.9 eV from measured absorption, photoemission and detrapping energies (root mean square), which misses our bar of 0.6, though an absorption also has the attraction that these leave out. The error in a change was 1.2 eV, against 2.1 for predicting none. HSE06's thermodynamic levels in two silicate glasses failed against redox potentials in melts: under 80% of pairs were in order, and changes were worse than predicting none. A melt compensates each charge and these cells don't, and the errors follow the defect's charge, by about 1 eV for each unit.", "definitions": "A level is the Fermi level at which two relaxed charges are equal in energy, whatever barrier lies between them. A vertical level keeps the atoms of its first charge, and has no attraction between electron and hole. Each method's edges are its own highest filled and lowest empty levels of the same cell with nothing added. They can be tail states, and they and the film's own traps can lie on the miscoordinated atoms that a fast quench leaves. U is the level at which a charge gains an electron less that at which it loses one. It is given only at sites where every carrier is on or beside the defect, so its mean needn't be the difference of the mean levels. A carrier counts as spread if under about half of it lies in a sphere of 15 atoms' volume. So small a cell can't hold a shallow, hydrogen-like state. A state with no unpaired electron is spin-restricted. Each method has its own state of each charge, which is the lowest that it found, except that one with a spread carrier has to be 0.7 eV lower to count, and one with a carrier trapped elsewhere 0.5 eV. Charges that weren't tried can be lower, as the film itself can trap further carriers. A bond is any contact within 0.45 Å of the covalent radii's sum that no third atom bridges at over 80°. Formation energies have the Fermi level at the method's own valence edge, and exchange atoms with F₂ molecules. They leave out what the glass itself gained, where undoing the defect shows a gain. An atom's spin or share is that in its Voronoi cell.", "charges_tried": ["0", "−1"], "site": "1 of 6", "place_angstrom": [4.99, 4.21, 7.41], "the_host_cells_atoms_by_number_of_bonds_in_r2scan": {"O": {"3": 4, "4": 51, "5": 8}, "Sc": {"5": 5, "6": 28, "7": 9}}, "structure_before_relaxing_made_from_the_r2scan_host": {"lattice_angstrom": [[10.587, -0.174, -0.213], [-0.176, 10.63, -0.289], [-0.214, -0.291, 10.99]], "positions_angstrom": {"O1": [7.48, 3.01, 3.2], "O2": [3.32, 0.96, 7.5], "O3": [-0.55, 3.0, 2.89], "O4": [5.88, 6.0, 7.72], "O5": [9.11, 4.94, 4.16], "O6": [10.63, 7.21, -0.68], "O7": [1.96, 3.74, 3.18], "O8": [6.01, 0.62, 4.4], "O9": [0.87, 6.06, 4.44], "O10": [5.99, 0.37, 7.21], "O11": [0.23, 1.88, 7.98], "O12": [7.01, 1.21, 1.12], "O13": [8.42, 7.66, 8.18], "O14": [2.43, 4.16, 0.59], "O15": [3.97, 6.04, 3.98], "O16": [9.09, 2.67, 5.72], "O17": [1.48, 0.94, 2.59], "O18": [4.4, 0.67, 1.98], "O19": [3.49, 9.2, 10.51], "O20": [4.55, 3.31, 3.71], "O21": [0.5, -0.66, 5.64], "O22": [2.6, 6.56, 9.96], "O23": [5.33, 4.01, 9.64], "O24": [2.89, 8.97, 2.22], "O25": [9.31, 7.38, 5.75], "O26": [5.19, 6.77, 10.14], "O27": [-0.22, 4.79, 1.1], "O28": [3.44, 3.02, 5.84], "O29": [7.9, 5.2, 9.62], "O30": [2.44, 8.06, 5.37], "O31": [6.29, 8.31, 6.71], "O32": [7.9, 6.44, 2.11], "O33": [9.21, 9.9, 1.28], "O34": [9.3, -0.58, 9.27], "O35": [10.46, 4.31, 9.16], "O36": [2.51, 6.45, 1.64], "O37": [7.63, 8.29, 3.86], "O38": [5.74, 8.94, 1.67], "O39": [5.2, 6.13, 1.6], "O40": [1.0, 9.9, 7.99], "O41": [2.87, 3.74, 8.76], "O42": [10.04, 1.95, 0.08], "O43": [3.47, 8.77, 7.67], "O44": [2.17, 1.66, -0.06], "O45": [3.41, 0.31, 4.92], "O46": [8.41, 10.31, 6.4], "O47": [7.67, 4.02, 0.64], "O48": [0.85, 4.42, 6.59], "O49": [7.68, 2.36, 9.05], "O50": [4.76, 1.13, 10.14], "O51": [6.19, 9.74, 9.3], "O52": [3.43, 5.86, 6.79], "O53": [4.94, 3.3, 1.1], "O54": [5.1, 8.5, 4.46], "O55": [0.17, 8.19, 3.0], "O56": [0.59, 7.31, 7.88], "O57": [0.76, 9.56, 10.6], "O58": [7.57, 7.7, 10.86], "O59": [9.23, 0.4, 3.84], "O60": [1.06, 2.11, 5.28], "O61": [6.05, 3.31, 6.33], "O62": [6.46, 5.66, 4.92], "O63": [8.41, 4.9, 7.05], "Sc64": [0.43, 0.69, 9.72], "Sc65": [6.79, 9.69, 5.19], "Sc66": [2.12, 2.69, 7.25], "Sc67": [1.84, 8.38, 9.21], "Sc68": [9.62, 8.96, -0.51], "Sc69": [0.35, 4.0, 4.53], "Sc70": [4.34, 7.64, 6.19], "Sc71": [6.87, 6.0, 0.25], "Sc72": [2.42, 10.6, 0.84], "Sc73": [9.07, 3.46, 10.37], "Sc74": [7.63, 3.8, 5.05], "Sc75": [2.07, 7.37, 3.38], "Sc76": [7.68, 0.33, 8.44], "Sc77": [1.48, 6.38, 6.34], "Sc78": [4.59, -0.18, 8.61], "Sc79": [3.7, 4.7, 2.22], "Sc80": [9.48, 6.92, 3.88], "Sc81": [7.75, 8.57, 1.82], "Sc82": [3.38, 2.72, 10.42], "Sc83": [9.91, 3.48, 7.35], "Sc84": [4.92, 1.54, 5.99], "Sc85": [3.99, 7.6, 0.64], "Sc86": [2.63, 2.05, 4.07], "Sc87": [4.37, 9.93, 3.23], "Sc88": [5.88, 6.88, 3.39], "Sc89": [9.96, 0.89, 5.66], "Sc90": [6.76, 4.19, 8.17], "Sc91": [5.75, 2.14, 2.66], "Sc92": [8.86, 1.32, 2.06], "Sc93": [9.84, 8.84, 7.05], "Sc94": [1.0, 2.92, 1.47], "Sc95": [9.56, 6.1, 8.72], "Sc96": [1.3, 5.83, 0.1], "Sc97": [4.56, 4.62, 5.35], "Sc98": [8.75, 4.43, 2.25], "Sc99": [5.46, 10.43, 0.2], "Sc100": [2.15, 9.95, 6.21], "Sc101": [6.19, 2.47, 10.73], "Sc102": [4.03, 5.48, 8.83], "Sc103": [7.51, 6.69, 6.39], "Sc104": [6.52, 7.75, 8.96], "Sc105": [0.09, 10.14, 3.21], "F106": [4.99, 4.21, 7.41]}}, "gap_in_hse06_ev": 5.59, "gap_in_r2scan_ev": 4.3, "levels": [{"charges": "0/−1", "above_valence_edge_in_hse06_ev": 0.69, "below_conduction_edge_in_hse06_ev": 4.9, "above_valence_edge_in_r2scan_ev": 0.0, "notes_on_hse06": ["Here the spin changes on the atoms beside the F, and hardly on the F itself."]}], "vertical_levels": [{"from_charge": "0", "to_charge": "−1", "above_valence_edge_in_hse06_ev": 3.03, "below_conduction_edge_in_hse06_ev": 2.56}], "gained_by_the_glass_itself_in_hse06_ev": 0.02, "states_in_hse06": [{"charge": "0", "unpaired_electrons": 1, "carriers": "on or beside the defect", "lowest_of_the_charges_tried_at_fermi_levels": "below 0.69 eV", "formation_energy_in_hse06_ev": -0.87, "formation_energy_in_r2scan_ev": -1.22, "bonds_of_the_added_F": "Sc at 2.08, Sc at 2.16, Sc at 2.22 Å", "atoms_with_most_spin": [{"atom": "O49", "spin": 0.57, "from_the_added_atom_angstrom": 2.3, "bonds": "Sc at 2.09, Sc at 2.17, Sc at 2.25, Sc at 2.55 Å"}, {"atom": "O11", "spin": 0.39, "from_the_added_atom_angstrom": 4.3, "bonds": "Sc at 2.13, Sc at 2.13, Sc at 2.15, Sc at 2.43 Å"}], "other_minima": [{"uncorrected_energy_over_this_in_hse06_ev": 0.18, "unpaired_electrons": 1}], "unpaired_electrons_tried_in_either_method": [1], "starts": {"HSE06": 2, "r²SCAN": 20}, "largest_force_ev_per_angstrom": 0.037, "relaxed_positions_of_atoms_that_moved_over_0.15_angstrom": {"O11": [0.4, 1.84, 7.91], "O16": [9.23, 2.75, 5.63], "O23": [5.38, 4.18, 9.8], "O29": [7.96, 5.05, 9.59], "O42": [9.98, 1.88, 0.21], "O49": [9.09, 2.02, 8.58], "Sc101": [6.04, 2.51, 10.88], "F106": [6.87, 2.19, 9.01]}}, {"charge": "−1", "unpaired_electrons": 0, "lowest_of_the_charges_tried_at_fermi_levels": "above 0.69 eV", "formation_energy_in_hse06_ev": -0.19, "formation_energy_in_r2scan_ev": -1.22, "correction_included_in_hse06_ev": -0.02, "bonds_of_the_added_F": "Sc at 2.12, Sc at 2.16, Sc at 2.39, Sc at 2.44 Å", "unpaired_electrons_tried_in_either_method": [0], "starts": {"HSE06": 1, "r²SCAN": 14}, "largest_force_ev_per_angstrom": 0.011, "relaxed_positions_of_atoms_that_moved_over_0.15_angstrom": {"O4": [5.98, 5.88, 7.77], "O6": [10.77, 7.3, -0.82], "O10": [6.01, 0.21, 7.03], "O11": [0.41, 1.86, 7.97], "O19": [3.34, 9.06, 10.71], "O23": [5.48, 4.14, 9.81], "O24": [2.42, 9.27, 2.57], "O25": [9.15, 7.47, 5.73], "O33": [9.14, 9.85, 1.15], "O38": [5.62, 8.81, 1.65], "O41": [3.02, 3.71, 8.79], "O44": [2.03, 1.73, -0.02], "O47": [7.69, 3.88, 0.58], "O49": [8.42, 2.49, 8.63], "O50": [4.49, 0.98, 10.36], "O55": [0.03, 8.12, 2.99], "O59": [9.41, 0.36, 3.71], "Sc67": [1.7, 8.33, 9.32], "Sc71": [6.85, 5.88, 0.13], "Sc76": [7.71, 0.49, 8.3], "Sc85": [4.05, 7.5, 0.53], "Sc87": [4.23, 9.92, 3.3], "Sc89": [10.0, 0.89, 5.51], "Sc90": [6.86, 4.07, 8.2], "Sc92": [8.94, 1.23, 1.92], "Sc101": [6.04, 2.41, 10.85], "Sc105": [0.3, 10.06, 3.19], "F106": [6.13, 1.88, 8.81]}}]}